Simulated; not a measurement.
{"film": "amorphous In–Sb oxide (In:Sb = 5:1)", "defect": "an oxygen vacancy", "series": "Oxygen vacancies in amorphous In–Sb oxide (In:Sb = 5:1), from site to site", "method": "Plane-wave PAW DFT in our DFT code, at the one k-point (¼, ¼, ¼) and at the film's own fixed lattice. r²SCAN found the structures, with the middle of a smooth cutoff at 330 eV in the searches and then at 540 eV. HSE06, DD-PBE0 and HISS are single points at those structures, at 510 eV. DD-PBE0 has 1/ε∞ = 0.25 of exact exchange, by the film's calculated ε∞, and HISS is a double range-separated hybrid. An even number of electrons was relaxed without spin, and then tested for a lower magnetic state in r²SCAN, but in the hybrids only at saddles with a narrow gap. \"HSE06, relaxed\" is no single point, but has each structure converged again in HSE06. At each charge DFT relaxed starting structures about the site, and for a full shell that stayed there a learned potential proposed more. The lowest form at the site was taken, which needn't be the lowest in the cell. Where hops were searched, it then settled, step by step, into any lower minimum that it reaches with its electrons kept, either over less than 0.2 eV or, if that minimum is no hop away, by a way no higher than its lowest hop. Values are for the settled form unless they say otherwise. A vacancy lies at that O site of the perfect film which is left over when all O are matched to those by the least movement, so it can move while trapped electrons stay on some of the same metals. An ionised one often settles at another site, and its main level then includes that move. Annealing, which wasn't done, would let an ionised one find lower sites and the glass close up further about it, and so raise its levels. Where no other start held two electrons, some moved metals or an O by 1 to 3 Å to make room for them, and how fast such a form arises is unknown. A formation energy has the Fermi level at the conduction edge, counts O from ½O₂ and H from ½H₂ at rest, and has Kumagai and Oba's correction for a charge's images. A level (q/q′) is the Fermi level at which those charges tie. Levels are counted from the same method's conduction edge in the perfect cell, with its atoms at rest, so a negative one is in the gap and a positive one in the band. That edge is at Γ, from a 2×2×2 mesh. Electrons that spread over more than a quarter of the atoms are the band's, and give no value. Atoms' shares and charges, lengths and harmonic wavenumbers are r²SCAN's. A free energy adds the ideal gas and three modes for each atom that comes or goes, and no other change in the film's vibrations or edges. To see whether the glass itself had relaxed, each full shell's form was undone, with any missing O put back in the best of up to 25 holes. A form one hop away wasn't, and may include such a gain. It's the end of one of the lowest few hops, and others may end lower. A metal counts as bonded to O and to H within 2.65 and 2.45 Å for In and 2.55 and 2.25 Å for Sb. A bond to O is broken or made if it passes that by 0.15 Å on both sides. Coordinates are in Å from the O, the vacant site, the H or the middle of two H.", "film's_making": "The film is modelled by 6 cubic and periodic cells of 160 atoms, with no surface and no hydrogen of their own. They're fully oxidised (In at +3, Sb at +5), so no cation dopes them, and they have no carriers. A learned potential cooled each from a melt, at 30 K/ps from 1,900 to 700 K, at no pressure. Its cations began mixed at random, and cells so small can't show whether they would separate. 4 more of this film's cells were dropped for an O–O bond. r²SCAN relaxed the cells to zero pressure, though a cube keeps a shear stress, mostly of 1 to 2 GPa, and aged them: it put a vacancy (neutral, and +2) or a proton at each O, or a hydride beside each metal atom, relaxed, undid that and relaxed again, and kept forms that were over 0.04 eV lower with no O–O or metal–metal bond. A wider search can still find lower ones. A sputtered or ALD film isn't made so, and its structure may differ.", "known_errors": "A random sample of defects was repeated, across some tens of amorphous oxides of In or Sn with various other cations. At the same structures, 34 r²SCAN levels differed in VASP by 0.03 eV, and 70 formation energies by 0.05 (root mean squares; 2 and 4% of the gap). From each method's conduction edge, 136 levels lay on average 0.53 eV higher in r²SCAN than in the RPA with G₀W₀'s edge, and 0.38 higher in HSE06 (20 and 14% of G₀W₀'s gap). DD-PBE0's and HISS's differed from the RPA's by 2 and 4% of it (root mean squares), though their gaps are 19 and 23% wider. None of those was a one-electron level, or that of a hydroxyl's own search. The following tests are of the same methods in amorphous In–Ga–Zn oxides, and not in this film. At 34 sites r²SCAN's search was repeated with twice the effort and another seed. Of their 60 forms, 49 kept their energy within 0.05 eV. Seven came out lower, by up to 0.4 eV (about 30% of r²SCAN's gap), and four higher, by up to 0.75. Forms in five compositions were relaxed again in cells eight times as large, in r²SCAN at the lower cutoff and with no new search. Some bare vacancies then gave their electrons to the band, and fell by 0.4 to 1.5 eV (30% of r²SCAN's gap or more), so the small cell can hold forms that a film wouldn't. They were all three neutral ones whose filled level lay within 0.3 eV of the conduction edge, three of 13 from there to 0.7, and seven of nine at +1 within 0.6, but none of 13 deeper forms. With electrons kept at the defect, 39 levels moved by 0.05 eV (root mean square; 4% of that gap), and 81 formation energies by 0.06, but 20 others, in which more than five atoms move over 0.5 Å, by 0.18 (15%). Where the ionised vacancy barely stays at its site, how far it settles depends on the search. ", "lab_check": "Nothing that this method gives for defects in this film has been checked against measurements. Against six measured amorphous oxides with Sn or Mg, HSE06's gaps were on average 31% too narrow, and HISS's and DD-PBE0's 12 and 15% off (root mean squares). What follows is of the same method in oxides of In, Ga and Zn alone. We found no measured thermodynamic level or formation energy of this defect in an amorphous film, so those and their trends with composition are unchecked. In crystalline ZnO, each method makes the vacancy deep, with no stable +1 charge, as is observed. Its filled level's depth there was 32% (1.0 eV) less than its absorption peak's energy in HSE06, which misses our bar of 0.8 eV, and 9 to 11% less in DD-PBE0 and HISS. With no bar set, 53 neutral vacancies' filled levels in amorphous InGaZnO₄ were compared with the mean optical depths of states in two sorts of transistor, which were put down to vacancies only by comparison with DFT. On average HSE06's were 17 and 31% too shallow, DD-PBE0's 36 and 13% too deep, and HISS's within 15%. HSE06's gap of amorphous InGaZnO₄ is 21% under measured ones, and DD-PBE0's and HISS's are 8 to 9% over.", "cell": {"atoms": "In50 Sb10 O100", "side_Å": 12.75, "film's_density_g/cm³": 6.74}, "site": "cell 5, site 125 (In3Sb), an O that was chosen at random, apart from its cell's others", "that_O_in_the_perfect_film": {"its_metals_(and_how_many_O_each_has)": "Sb at 2.01 Å (6 O), In at 2.25 Å (6 O), In at 2.30 Å (6 O), In at 2.39 Å (6 O)", "Bader_charge_e": -1.29, "electron's_potential_energy_over_the_mean_at_O_eV": -0.32, "atoms_within_3.5_Å_xyz": "O 0.00 0.00 0.00; Sb -1.53 -1.23 0.45; In 0.96 0.68 -1.92; In -0.95 2.03 0.53; In 1.91 0.78 1.20; O -1.81 0.35 1.69; O 1.07 2.36 -0.60; O 2.64 -0.05 -0.57; O 0.62 -1.40 -2.30; O -2.35 -0.76 -1.28; O 0.42 1.90 2.24; O -0.82 -2.31 1.91; O -1.17 -2.94 -0.58; In 2.21 -2.16 -0.97; O -2.51 2.11 -0.91"}, "cell's_gap_eV": {"r²SCAN": 0.83, "HSE06": 1.83, "DD-PBE0": 2.52, "HISS": 2.81, "HSE06, relaxed": 1.96}, "calculated_static_permittivity_in_the_correction": 16.4, "charges": [{"charge": "+2", "starting_structures": "22, of which 22 went to another place or bonding", "has_settled_at_another_O_site": {"its_metals_(and_how_many_O_each_has)": "Sb at 2.01 Å (6 O), In at 2.14 Å (6 O), In at 2.34 Å (6 O), In at 2.54 Å (6 O)", "Bader_charge_e": -1.28, "electron's_potential_energy_over_the_mean_at_O_eV": -0.35}, "from_the_chosen_site_Å": 2.66, "film's_change": {"furthest_move": "O by 2.31 Å", "move_over_0.5_Å": "16 O and 5 In", "bonds_broken": "12 In–O and 1 Sb–O", "bonds_made": "13 In–O and 2 Sb–O"}, "atoms_within_3.5_Å_xyz": "O 1.44 0.23 1.25; Sb 1.07 1.61 -0.28; O 1.16 0.10 -1.60; O -0.85 1.71 -0.98; In -0.12 -1.71 -1.43; O -1.14 -1.98 0.41; In 0.60 -1.64 1.88; In -2.36 -0.36 1.08; O 1.39 -2.46 0.08; O 0.27 2.57 1.26; O -0.78 -0.44 2.92; O -1.58 -0.66 -2.69; O -2.32 1.48 1.93; In 0.05 1.50 3.15", "formation_energy_eV": {"r²SCAN": 1.92, "HSE06": 2.02, "DD-PBE0": 2.64, "HISS": 3.24, "HSE06, relaxed": 2.11}, "of_which_the_images'_correction_in_r²SCAN_eV": 0.44, "a_lower_form_one_hop_away": {"hop": "the vacancy moves", "barrier_in_r²SCAN_eV": 0.54, "formation_energy_eV": {"r²SCAN": 1.21, "HSE06": 1.29, "DD-PBE0": 1.91, "HISS": 2.39, "HSE06, relaxed": 1.42}}, "formation_energy_at_the_chosen_site,_before_it_settles_eV": {"r²SCAN": 1.89, "HSE06": 2.05, "DD-PBE0": 2.67, "HISS": 3.33}}, {"charge": "+1", "starting_structures": "3, of which 3 gave electrons to the conduction band", "no_form": "r²SCAN found none here, and the hybrids weren't tried."}, {"charge": "0", "starting_structures": "35, of which 9 gave electrons to the conduction band", "trapped_electrons": {"of_the_highest_filled_level": "Sb with 5 O has 26% (and gains 0.97 e)"}, "film's_change": {"furthest_move": "In by 0.78 Å", "move_over_0.5_Å": "1 In and 1 O", "bonds_broken": "2 In–O", "bonds_made": "2 In–O"}, "atoms_within_3.5_Å_xyz": "Sb -1.33 -1.27 0.43; O 2.32 -0.05 -0.46; In 1.06 0.83 -1.99; In -1.03 2.12 0.63; O 0.87 2.27 -0.43; O -1.71 0.44 1.78; In 1.97 0.87 1.30; O 0.55 -1.28 -2.25; O -2.38 -0.80 -1.35; O 0.44 1.92 2.30; In 2.20 -2.09 -0.94; O -0.86 -2.49 1.96; O -1.19 -3.04 -0.63; O -2.50 2.10 -0.89", "trapped_electrons'_Kohn–Sham_level_eV": {"r²SCAN": -0.15, "HSE06": -0.64, "DD-PBE0": -1.28, "HISS": -1.16, "HSE06, relaxed": -0.91}, "formation_energy_eV": {"r²SCAN": 3.19, "HSE06": 3.0, "DD-PBE0": 3.02, "HISS": 3.44, "HSE06, relaxed": 2.98}}], "level_(+2/0)_from_the_conduction_edge_eV": {"r²SCAN": 0.64, "HSE06": 0.49, "DD-PBE0": 0.19, "HISS": 0.1, "HSE06, relaxed": 0.44}, "that_level_with_the_lower_forms_one_hop_away_eV": {"r²SCAN": 0.99, "HSE06": 0.85, "DD-PBE0": 0.56, "HISS": 0.52, "HSE06, relaxed": 0.78}, "stable_charge_at_the_conduction_edge,_before_any_hop": {"r²SCAN": "+2", "HSE06": "+2", "DD-PBE0": "+2", "HISS": "+2", "HSE06, relaxed": "+2"}, "those_methods_agree_on_it": true, "levels_with_every_charge_at_the_chosen_site_eV": {"(+2/0)": {"r²SCAN": 0.65, "HSE06": 0.48, "DD-PBE0": 0.17, "HISS": 0.05}}, "notes": ["At charge +2, the film doesn't go back once the defect is undone, but in r²SCAN stays 0.12 eV over where it began.", "At charge 0, in r²SCAN, the highest filled level lies over the conduction edge or within 0.3 eV of it, so in a larger cell the band may take its electrons.", "At charge 0, r²SCAN's search found a way under 0.2 eV high on which it gives electrons to the conduction band."], "note_on_the_runs": "A run of rough relaxations has up to four, with the time of all and the steps of the longest.", "run_times": ["rough r²SCAN relaxations of a search, in our DFT code, 41 runs (159 to 160 atoms): 75 to 1,086 s each on 4 vCPUs (AMD EPYC, Intel Xeon).", "relaxations with a learned potential, and not DFT (159 atoms): 11 s on one shared H100.", "r²SCAN relaxation and single point, in our DFT code, 5 runs (159 to 160 atoms): 136 to 279 s each on 8 vCPUs (AMD EPYC, Intel Xeon).", "single points in HSE06, DD-PBE0, HISS, with the search for lower states, in our DFT code, 3 runs (159 atoms): 38 to 55 s each on one H100.", "HSE06 relaxation and single point, in our DFT code, 3 runs (159 atoms): 22 to 31 s each on one H100.", "the molecule O₂ in each method, in our DFT code (2 atoms): 82 s on one H200.", "r²SCAN force constants by finite differences, in our DFT code (160 atoms): 181 s on 8 vCPUs (AMD EPYC).", "single points in HSE06, DD-PBE0, HISS, with the search for lower states, in our DFT code (160 atoms): 686 s on 16 vCPUs (AMD EPYC).", "HSE06 relaxation and single point, in our DFT code (160 atoms): 395 s on 16 vCPUs (AMD EPYC).", "single points in r²SCAN, HSE06, DD-PBE0, HISS, with the search for lower states, in our DFT code (160 atoms): 2,870 s on 32 vCPUs (AMD EPYC).", "single points in HSE06, with the search for lower states, in our DFT code (160 atoms): 44 s on one H100."]}